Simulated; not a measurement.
{"material": "amorphous Ca₀.₇Be₀.₃O₁ on GaN", "family": "amorphous insulators on GaN and silicon carbide", "design": {"channel": "GaN", "host": "Ca", "guest": "Be", "share": 0.3, "nitrogen": 0}, "what": "one periodic stack of amorphous Ca₀.₇Be₀.₃O₁ and GaN(0001), with two interfaces", "formula": "Be19Ca44Ga120H18N120O72", "method": "Quenched from the melt with the learned potential PET-MAD, and partly relaxed in r²SCAN with the channel's inner planes held. The barriers use this stack's line-up, HSE06 edges for the channel, and dielectric-dependent PBE0 edges for the vibrating glass. The channel is two mirrored halves, whose backs are capped with hydrogen and face each other across a gap.", "check_against_measurements": {"summary": "Barriers for holes were compared with 18 photoemission values from three groups, mostly of simple oxides on GaN. A change of insulator within one group's values was 0.63 eV off, against 1.03 eV for predicting no change, but among the metal oxides alone it was hardly better than predicting no change. Barriers for electrons failed the same check (1.6 eV off, no better than no change), and oxynitrides, the interface's own dipole and the other properties are unchecked.", "properties": {"barrier for holes": {"bar": "missed, with an error in a change of 0.63 eV, where 0.5 was allowed and predicting no change gives 1.03", "least_change_taken_as_resolved": "0.65 eV"}}, "failed": {"barrier for electrons": "an error in a change of 1.63 eV, against a bar of 0.50 and 1.60 for predicting no change"}}, "known_limit": "Against 12 measured cases on GaN and SiC, ten of this method's conduction edges were within about 0.8 eV, as often high as low. MgO's was about 3 eV too low, and that of an oxide of Al and Ti 1.5 eV too high. So a change in the barrier for electrons between insulators was no better than predicting none.", "caveats": ["By our own rule, a cell is partly crystallised if its cations' strongest Bragg peak is over half a perfect crystal's. Glassy ones have 0.15 to 0.4 of it, and some lie between.", "The hybrid's gaps of these glasses can miss those of real films by about 2 eV either way. Silica's is 9.9 eV against a measured 8.9 (Afanas'ev and Stesmans, 2000), and MgO's barriers on GaN are 2.3 eV for holes and 0.1 for electrons, against a measured 1.2 and 2.8 (Supardan and colleagues, 2019)."], "quench_ps": 13.8, "partly_crystallised": false, "strongest_bragg_peak_of_the_cations": 0.284, "barriers_ev": {"electrons": 0.649, "holes": 1.62}, "r2scan_gap_at_one_k_point_ev": 1.985, "largest_force_left_ev_angstrom": 0.032, "structure_from_learned_potential": {"lattice_angstrom": [[9.567, 5.524, 0.0], [-9.567, 5.524, 0.0], [0.0, 0.0, 51.826]], "sites_fractional": [["Ga", 0.0002, 0.5018, 0.5446], ["Ga", 0.1721, 0.8343, 0.5405], ["Ga", 0.9981, 0.0005, 0.5405], ["Ga", 0.1601, 0.3304, 0.5434], ["Ga", 0.3388, 0.6662, 0.5427], ["Ga", 0.3343, 0.1746, 0.5438], ["Ga", 0.5016, 0.5006, 0.5327], ["Ga", 0.6661, 0.8395, 0.5414], ["Ga", 0.4996, 0.0082, 0.541], ["Ga", 0.6697, 0.3371, 0.5435], ["Ga", 0.8335, 0.6686, 0.5422], ["Ga", 0.83, 0.1635, 0.5412], ["N", 0.169, 0.6636, 0.53], ["N", 0.3321, 0.0077, 0.529], ["N", 0.1664, 0.1689, 0.5295], ["N", 0.3303, 0.4956, 0.5288], ["N", 0.4982, 0.8374, 0.5293], ["N", 0.503, 0.3336, 0.5285], ["N", 0.6674, 0.6713, 0.5287], ["N", 0.833, 0.0001, 0.5275], ["N", 0.6676, 0.1715, 0.5291], ["N", 0.836, 0.503, 0.53], ["N", 0.0025, 0.8334, 0.5294], ["N", 0.9976, 0.3353, 0.5301], ["Ga", 0.1662, 0.6653, 0.492], ["Ga", 0.3331, 0.0013, 0.4915], ["Ga", 0.1671, 0.1673, 0.4919], ["Ga", 0.33, 0.4991, 0.4906], ["Ga", 0.4996, 0.8339, 0.4917], ["Ga", 0.5003, 0.3301, 0.4906], ["Ga", 0.6696, 0.67, 0.4905], ["Ga", 0.8336, 0.0006, 0.4908], ["Ga", 0.6671, 0.1674, 0.4916], ["Ga", 0.8342, 0.5, 0.4922], ["Ga", 0.0007, 0.8336, 0.4916], ["Ga", 0.9995, 0.334, 0.4922], ["N", 0.0, 0.5, 0.4789], ["N", 0.1667, 0.8333, 0.4789], ["N", 0.0, 0.0, 0.4789], ["N", 0.1667, 0.3333, 0.4789], ["N", 0.3333, 0.6667, 0.4789], ["N", 0.3333, 0.1667, 0.4789], ["N", 0.5, 0.5, 0.4789], ["N", 0.6667, 0.8333, 0.4789], ["N", 0.5, 0.0, 0.4789], ["N", 0.6667, 0.3333, 0.4789], ["N", 0.8333, 0.6667, 0.4789], ["N", 0.8333, 0.1667, 0.4789], ["Ga", 0.0, 0.5, 0.4411], ["Ga", 0.1667, 0.8333, 0.4411], ["Ga", 0.0, 0.0, 0.4411], ["Ga", 0.1667, 0.3333, 0.4411], ["Ga", 0.3333, 0.6667, 0.4411], ["Ga", 0.3333, 0.1667, 0.4411], ["Ga", 0.5, 0.5, 0.4411], ["Ga", 0.6667, 0.8333, 0.4411], ["Ga", 0.5, 0.0, 0.4411], ["Ga", 0.6667, 0.3333, 0.4411], ["Ga", 0.8333, 0.6667, 0.4411], ["Ga", 0.8333, 0.1667, 0.4411], ["N", 0.1667, 0.6667, 0.4288], ["N", 0.3333, 1.0, 0.4288], ["N", 0.1667, 0.1667, 0.4288], ["N", 0.3333, 0.5, 0.4288], ["N", 0.5, 0.8333, 0.4288], ["N", 0.5, 0.3333, 0.4288], ["N", 0.6667, 0.6667, 0.4288], ["N", 0.8333, 1.0, 0.4288], ["N", 0.6667, 0.1667, 0.4288], ["N", 0.8333, 0.5, 0.4288], ["N", 0.0, 0.8333, 0.4288], ["N", 1.0, 0.3333, 0.4288], ["Ga", 0.1667, 0.6667, 0.391], ["Ga", 0.3333, 1.0, 0.391], ["Ga", 0.1667, 0.1667, 0.391], ["Ga", 0.3333, 0.5, 0.391], ["Ga", 0.5, 0.8333, 0.391], ["Ga", 0.5, 0.3333, 0.391], ["Ga", 0.6667, 0.6667, 0.391], ["Ga", 0.8333, 1.0, 0.391], ["Ga", 0.6667, 0.1667, 0.391], ["Ga", 0.8333, 0.5, 0.391], ["Ga", 0.0, 0.8333, 0.391], ["Ga", 1.0, 0.3333, 0.391], ["N", 0.0, 0.5, 0.3787], ["N", 0.1667, 0.8333, 0.3787], ["N", 0.0, 0.0, 0.3787], ["N", 0.1667, 0.3333, 0.3787], ["N", 0.3333, 0.6667, 0.3787], ["N", 0.3333, 0.1667, 0.3787], ["N", 0.5, 0.5, 0.3787], ["N", 0.6667, 0.8333, 0.3787], ["N", 0.5, 0.0, 0.3787], ["N", 0.6667, 0.3333, 0.3787], ["N", 0.8333, 0.6667, 0.3787], ["N", 0.8333, 0.1667, 0.3787], ["Ga", 0.0, 0.5, 0.3409], ["Ga", 0.1667, 0.8333, 0.3409], ["Ga", 0.0, 0.0, 0.3409], ["Ga", 0.1667, 0.3333, 0.3409], ["Ga", 0.3333, 0.6667, 0.3409], ["Ga", 0.3333, 0.1667, 0.3409], ["Ga", 0.5, 0.5, 0.3409], ["Ga", 0.6667, 0.8333, 0.3409], ["Ga", 0.5, 0.0, 0.3409], ["Ga", 0.6667, 0.3333, 0.3409], ["Ga", 0.8333, 0.6667, 0.3409], ["Ga", 0.8333, 0.1667, 0.3409], ["N", 0.1667, 0.6667, 0.3286], ["N", 0.3333, 1.0, 0.3286], ["N", 0.1667, 0.1667, 0.3286], ["N", 0.3333, 0.5, 0.3286], ["N", 0.5, 0.8333, 0.3286], ["N", 0.5, 0.3333, 0.3286], ["N", 0.6667, 0.6667, 0.3286], ["N", 0.8333, 1.0, 0.3286], ["N", 0.6667, 0.1667, 0.3286], ["N", 0.8333, 0.5, 0.3286], ["N", 0.0, 0.8333, 0.3286], ["N", 1.0, 0.3333, 0.3286], ["H", 0.3333, 1.0, 0.3089], ["H", 0.1667, 0.1667, 0.3089], ["H", 0.3333, 0.5, 0.3089], ["H", 0.5, 0.8333, 0.3089], ["H", 0.6667, 0.6667, 0.3089], ["H", 0.6667, 0.1667, 0.3089], ["H", 0.8333, 0.5, 0.3089], ["H", 0.0, 0.8333, 0.3089], ["H", 1.0, 0.3333, 0.3089], ["Ga", 0.001, 0.4963, 0.0024], ["Ga", 0.1741, 0.8266, 0.9963], ["Ga", 0.9974, 0.9948, 0.0016], ["Ga", 0.1651, 0.3378, 1.0], ["Ga", 0.3372, 0.6627, 0.9981], ["Ga", 0.3312, 0.1717, 0.9969], ["Ga", 0.5098, 0.506, 0.001], ["Ga", 0.6711, 0.8386, 0.9993], ["Ga", 0.5008, 0.0104, 0.9977], ["Ga", 0.6646, 0.3318, 0.0004], ["Ga", 0.8347, 0.6648, 0.0004], ["Ga", 0.8377, 0.1645, 0.9998], ["N", 0.171, 0.6627, 0.012], ["N", 0.3302, 0.0024, 0.0105], ["N", 0.1648, 0.1679, 0.0114], ["N", 0.3381, 0.4989, 0.0123], ["N", 0.5004, 0.8378, 0.0104], ["N", 0.4995, 0.3322, 0.0122], ["N", 0.6745, 0.6748, 0.013], ["N", 0.8338, 0.9996, 0.0137], ["N", 0.6711, 0.1689, 0.0116], ["N", 0.8324, 0.4984, 0.0131], ["N", 0.0058, 0.8287, 0.0113], ["N", 0.9993, 0.3309, 0.0139], ["Ga", 0.1681, 0.6672, 0.0497], ["Ga", 0.3325, 0.0003, 0.0487], ["Ga", 0.1673, 0.1673, 0.0494], ["Ga", 0.3337, 0.5002, 0.0498], ["Ga", 0.5, 0.8342, 0.0488], ["Ga", 0.4993, 0.3324, 0.0498], ["Ga", 0.6682, 0.6686, 0.0503], ["Ga", 0.833, 0.9999, 0.0505], ["Ga", 0.6673, 0.1665, 0.0496], ["Ga", 0.8328, 0.4997, 0.0504], ["Ga", 0.0015, 0.8322, 0.0494], ["Ga", 0.9998, 0.3323, 0.0507], ["N", 0.0, 0.5, 0.0625], ["N", 0.1667, 0.8333, 0.0625], ["N", 0.0, 0.0, 0.0625], ["N", 0.1667, 0.3333, 0.0625], ["N", 0.3333, 0.6667, 0.0625], ["N", 0.3333, 0.1667, 0.0625], ["N", 0.5, 0.5, 0.0625], ["N", 0.6667, 0.8333, 0.0625], ["N", 0.5, 0.0, 0.0625], ["N", 0.6667, 0.3333, 0.0625], ["N", 0.8333, 0.6667, 0.0625], ["N", 0.8333, 0.1667, 0.0625], ["Ga", 0.0, 0.5, 0.1002], ["Ga", 0.1667, 0.8333, 0.1002], ["Ga", 0.0, 0.0, 0.1002], ["Ga", 0.1667, 0.3333, 0.1002], ["Ga", 0.3333, 0.6667, 0.1002], ["Ga", 0.3333, 0.1667, 0.1002], ["Ga", 0.5, 0.5, 0.1002], ["Ga", 0.6667, 0.8333, 0.1002], ["Ga", 0.5, 0.0, 0.1002], ["Ga", 0.6667, 0.3333, 0.1002], ["Ga", 0.8333, 0.6667, 0.1002], ["Ga", 0.8333, 0.1667, 0.1002], ["N", 0.1667, 0.6667, 0.1126], ["N", 0.3333, 1.0, 0.1126], ["N", 0.1667, 0.1667, 0.1126], ["N", 0.3333, 0.5, 0.1126], ["N", 0.5, 0.8333, 0.1126], ["N", 0.5, 0.3333, 0.1126], ["N", 0.6667, 0.6667, 0.1126], ["N", 0.8333, 1.0, 0.1126], ["N", 0.6667, 0.1667, 0.1126], ["N", 0.8333, 0.5, 0.1126], ["N", 0.0, 0.8333, 0.1126], ["N", 1.0, 0.3333, 0.1126], ["Ga", 0.1667, 0.6667, 0.1503], ["Ga", 0.3333, 1.0, 0.1503], ["Ga", 0.1667, 0.1667, 0.1503], ["Ga", 0.3333, 0.5, 0.1503], ["Ga", 0.5, 0.8333, 0.1503], ["Ga", 0.5, 0.3333, 0.1503], ["Ga", 0.6667, 0.6667, 0.1503], ["Ga", 0.8333, 1.0, 0.1503], ["Ga", 0.6667, 0.1667, 0.1503], ["Ga", 0.8333, 0.5, 0.1503], ["Ga", 0.0, 0.8333, 0.1503], ["Ga", 1.0, 0.3333, 0.1503], ["N", 0.0, 0.5, 0.1627], ["N", 0.1667, 0.8333, 0.1627], ["N", 0.0, 0.0, 0.1627], ["N", 0.1667, 0.3333, 0.1627], ["N", 0.3333, 0.6667, 0.1627], ["N", 0.3333, 0.1667, 0.1627], ["N", 0.5, 0.5, 0.1627], ["N", 0.6667, 0.8333, 0.1627], ["N", 0.5, 0.0, 0.1627], ["N", 0.6667, 0.3333, 0.1627], ["N", 0.8333, 0.6667, 0.1627], ["N", 0.8333, 0.1667, 0.1627], ["Ga", 0.0, 0.5, 0.2005], ["Ga", 0.1667, 0.8333, 0.2005], ["Ga", 0.0, 0.0, 0.2005], ["Ga", 0.1667, 0.3333, 0.2005], ["Ga", 0.3333, 0.6667, 0.2005], ["Ga", 0.3333, 0.1667, 0.2005], ["Ga", 0.5, 0.5, 0.2005], ["Ga", 0.6667, 0.8333, 0.2005], ["Ga", 0.5, 0.0, 0.2005], ["Ga", 0.6667, 0.3333, 0.2005], ["Ga", 0.8333, 0.6667, 0.2005], ["Ga", 0.8333, 0.1667, 0.2005], ["N", 0.1667, 0.6667, 0.2128], ["N", 0.3333, 1.0, 0.2128], ["N", 0.1667, 0.1667, 0.2128], ["N", 0.3333, 0.5, 0.2128], ["N", 0.5, 0.8333, 0.2128], ["N", 0.5, 0.3333, 0.2128], ["N", 0.6667, 0.6667, 0.2128], ["N", 0.8333, 1.0, 0.2128], ["N", 0.6667, 0.1667, 0.2128], ["N", 0.8333, 0.5, 0.2128], ["N", 0.0, 0.8333, 0.2128], ["N", 1.0, 0.3333, 0.2128], ["H", 0.3333, 1.0, 0.2325], ["H", 0.1667, 0.1667, 0.2325], ["H", 0.3333, 0.5, 0.2325], ["H", 0.5, 0.8333, 0.2325], ["H", 0.6667, 0.6667, 0.2325], ["H", 0.6667, 0.1667, 0.2325], ["H", 0.8333, 0.5, 0.2325], ["H", 0.0, 0.8333, 0.2325], ["H", 1.0, 0.3333, 0.2325], ["O", 0.7003, 0.1363, 0.8747], ["O", 0.6793, 0.1772, 0.6332], ["O", 0.6777, 0.3681, 0.9637], ["O", 0.3041, 0.5087, 0.9066], ["Ca", 0.4882, 0.5045, 0.7138], ["Be", 0.2759, 0.3746, 0.8935], ["Be", 0.6122, 0.2127, 0.8787], ["Ca", 0.7203, 0.7482, 0.6067], ["O", 0.9465, 0.29, 0.8548], ["O", 0.9061, 0.9861, 0.7492], ["O", 0.3634, 0.6418, 0.5767], ["Ca", 0.8928, 0.0265, 0.7913], ["Ca", 0.6118, 0.3031, 0.6815], ["O", 0.409, 0.4571, 0.6739], ["O", 0.705, 0.159, 0.6849], ["Ca", 0.4766, 0.692, 0.6629], ["Ca", 0.92, 0.3238, 0.6927], ["Be", 0.9967, 0.9775, 0.8472], ["O", 0.9796, 0.8089, 0.7301], ["O", 0.144, 0.3604, 0.9648], ["Ca", 0.158, 0.5628, 0.9385], ["O", 0.2792, 0.3412, 0.6303], ["O", 0.3124, 0.4574, 0.7426], ["Ca", 0.2124, 0.6502, 0.6012], ["O", 0.8623, 0.8834, 0.8317], ["Ca", 0.1806, 0.3925, 0.6643], ["O", 0.8291, 0.6773, 0.5771], ["O", 0.9692, 0.9707, 0.9666], ["O", 0.2469, 0.6325, 0.6601], ["Ca", 0.115, 0.1656, 0.9464], ["Be", 0.9132, 0.9274, 0.901], ["O", 0.7035, 0.0121, 0.8064], ["O", 0.3671, 0.8655, 0.6137], ["O", 0.3547, 0.8588, 0.7202], ["O", 0.6195, 0.828, 0.8523], ["O", 0.1136, 0.2398, 0.7895], ["Ca", 0.3115, 0.1753, 0.657], ["O", 0.5433, 0.7302, 0.7077], ["O", 0.5268, 0.3554, 0.6414], ["Ca", 0.4742, 0.6321, 0.8776], ["Ca", 0.9328, 0.6235, 0.7079], ["O", 0.104, 0.7569, 0.6783], ["Be", 0.656, 0.5008, 0.9527], ["O", 0.8134, 0.428, 0.6605], ["O", 0.8209, 0.1328, 0.5761], ["O", 0.176, 0.0015, 0.629], ["Ca", 0.2505, 0.1319, 0.8763], ["Ca", 0.7075, 0.5615, 0.6565], ["O", 0.8325, 0.6228, 0.9635], ["O", 0.3376, 0.3723, 0.8657], ["O", 0.4655, 0.1373, 0.8898], ["O", 0.5572, 0.5403, 0.9669], ["Ca", 0.3652, 0.4549, 0.9449], ["O", 0.1595, 0.0661, 0.6882], ["Ca", 0.3, 0.642, 0.7239], ["Ca", 0.157, 0.1569, 0.6021], ["Be", 0.1409, 0.6389, 0.679], ["O", 0.345, 0.7839, 0.8502], ["O", 0.6674, 0.351, 0.5782], ["O", 0.4524, 0.0885, 0.6684], ["O", 0.4173, 0.3415, 0.8055], ["Ca", 0.8246, 0.5147, 0.6018], ["Ca", 0.513, 0.8338, 0.8174], ["O", 0.6932, 0.8736, 0.9639], ["Ca", 0.3809, 0.4609, 0.5932], ["O", 0.0003, 0.5037, 0.5814], ["Ca", 0.0147, 0.878, 0.6593], ["Be", 0.8359, 0.4804, 0.9632], ["Be", 0.0184, 0.9402, 0.7469], ["O", 0.6869, 0.8645, 0.576], ["Be", 0.9671, 0.3156, 0.9539], ["O", 0.5631, 0.9249, 0.6578], ["O", 0.3272, 0.2104, 0.9619], ["O", 0.0853, 0.539, 0.703], ["Be", 0.7257, 0.7733, 0.847], ["Ca", 0.4935, 0.8573, 0.9475], ["O", 0.4828, 0.0287, 0.5759], ["Ca", 0.2423, 0.1318, 0.7961], ["Ca", 0.7858, 0.8237, 0.718], ["O", 0.7, 0.5332, 0.7016], ["O", 0.5333, 0.5923, 0.6293], ["O", 0.3523, 0.6473, 0.9631], ["Ca", 0.1202, 0.2225, 0.7426], ["O", 0.1704, 0.7886, 0.9614], ["O", 0.1409, 0.0828, 0.8361], ["O", 0.3484, 0.223, 0.5782], ["Ca", 0.3127, 0.8748, 0.6535], ["Be", 0.8099, 0.3039, 0.6467], ["O", 0.9514, 0.2999, 0.6465], ["O", 0.9577, 0.4546, 0.9672], ["Ca", 0.4959, 0.2043, 0.9384], ["Be", 0.032, 0.0839, 0.6916], ["Ca", 0.2133, 0.9433, 0.7167], ["O", 0.8314, 0.9891, 0.6164], ["O", 0.1546, 0.3346, 0.5789], ["Be", 0.346, 0.9164, 0.588], ["Ca", 0.6838, 0.7385, 0.9304], ["Be", 0.2709, 0.6506, 0.8377], ["Be", 0.4386, 0.4379, 0.6434], ["O", 0.1973, 0.2329, 0.9073], ["O", 0.5039, 0.0455, 0.963], ["Ca", 0.8117, 0.0559, 0.6552], ["O", 0.2855, 0.5582, 0.8197], ["Ca", 0.5035, 0.9265, 0.8807], ["O", 0.0487, 0.2271, 0.6986], ["O", 0.6278, 0.4973, 0.9227], ["Ca", 0.5576, 0.9472, 0.7039], ["O", 0.9813, 0.9983, 0.576], ["O", 0.9723, 0.0101, 0.8755], ["O", 0.9841, 0.3541, 0.925], ["Ca", 0.5332, 0.4065, 0.8419], ["Be", 0.8402, 0.0013, 0.5852], ["Ca", 0.6086, 0.977, 0.6052], ["O", 0.5395, 0.7999, 0.9089], ["Be", 0.8106, 0.2868, 0.8625], ["Ca", 0.3198, 0.4463, 0.7857], ["O", 0.879, 0.0012, 0.9233], ["Ca", 0.7721, 0.563, 0.8892], ["Ca", 0.7939, 0.0471, 0.8458], ["O", 0.1721, 0.0501, 0.7533], ["Ca", 0.0061, 0.8166, 0.9454], ["Ca", 0.5115, 0.2124, 0.6054], ["Ca", 0.1527, 0.3156, 0.8352], ["O", 0.8871, 0.953, 0.6832], ["Ca", 0.9528, 0.1988, 0.8976], ["Be", 0.5891, 0.0831, 0.6593], ["O", 0.6685, 0.6228, 0.8576], ["O", 0.8738, 0.1581, 0.9647], ["Ca", 0.9636, 0.2995, 0.6005], ["O", 0.8747, 0.7084, 0.6296], ["O", 0.1985, 0.8307, 0.5761], ["O", 0.8901, 0.7805, 0.9072], ["Be", 0.8431, 0.002, 0.9543], ["O", 0.7149, 0.3581, 0.8654], ["Ca", 0.0296, 0.8454, 0.5974]]}, "structure_after_r2scan": {"lattice_angstrom": [[9.567, 5.524, 0.0], [-9.567, 5.524, 0.0], [0.0, 0.0, 51.826]], "sites_fractional": [["Ga", 0.0012, 0.5006, 0.5445], ["Ga", 0.1718, 0.8328, 0.5405], ["Ga", 0.9974, 0.9989, 0.5407], ["Ga", 0.1598, 0.3288, 0.5431], ["Ga", 0.339, 0.6645, 0.5429], ["Ga", 0.3349, 0.1735, 0.5436], ["Ga", 0.5015, 0.4995, 0.5326], ["Ga", 0.6657, 0.8377, 0.5411], ["Ga", 0.499, 0.0065, 0.5409], ["Ga", 0.6699, 0.3352, 0.5436], ["Ga", 0.8329, 0.6671, 0.5418], ["Ga", 0.8293, 0.1613, 0.5416], ["N", 0.1695, 0.6627, 0.53], ["N", 0.332, 0.0062, 0.5289], ["N", 0.1662, 0.1671, 0.5296], ["N", 0.3301, 0.4942, 0.5288], ["N", 0.4979, 0.836, 0.5294], ["N", 0.5037, 0.3328, 0.5287], ["N", 0.6673, 0.6701, 0.5286], ["N", 0.8331, 0.9992, 0.5277], ["N", 0.6676, 0.1696, 0.5293], ["N", 0.8362, 0.5013, 0.5301], ["N", 0.0023, 0.8326, 0.5295], ["N", 0.9968, 0.3333, 0.5303], ["Ga", 0.1663, 0.6651, 0.4921], ["Ga", 0.333, 0.0011, 0.4915], ["Ga", 0.1669, 0.167, 0.492], ["Ga", 0.3299, 0.4991, 0.4907], ["Ga", 0.4994, 0.8339, 0.4917], ["Ga", 0.5005, 0.3299, 0.4907], ["Ga", 0.6696, 0.67, 0.4904], ["Ga", 0.8338, 0.0007, 0.4909], ["Ga", 0.6672, 0.1672, 0.4917], ["Ga", 0.8343, 0.4997, 0.4923], ["Ga", 0.0007, 0.8336, 0.4916], ["Ga", 0.9992, 0.3336, 0.4922], ["N", 0.0, 0.5, 0.4789], ["N", 0.1667, 0.8333, 0.4789], ["N", 0.0, 0.0, 0.4789], ["N", 0.1667, 0.3333, 0.4789], ["N", 0.3333, 0.6667, 0.4789], ["N", 0.3333, 0.1667, 0.4789], ["N", 0.5, 0.5, 0.4789], ["N", 0.6667, 0.8333, 0.4789], ["N", 0.5, 0.0, 0.4789], ["N", 0.6667, 0.3333, 0.4789], ["N", 0.8333, 0.6667, 0.4789], ["N", 0.8333, 0.1667, 0.4789], ["Ga", 0.0, 0.5, 0.4411], ["Ga", 0.1667, 0.8333, 0.4411], ["Ga", 0.0, 0.0, 0.4411], ["Ga", 0.1667, 0.3333, 0.4411], ["Ga", 0.3333, 0.6667, 0.4411], ["Ga", 0.3333, 0.1667, 0.4411], ["Ga", 0.5, 0.5, 0.4411], ["Ga", 0.6667, 0.8333, 0.4411], ["Ga", 0.5, 0.0, 0.4411], ["Ga", 0.6667, 0.3333, 0.4411], ["Ga", 0.8333, 0.6667, 0.4411], ["Ga", 0.8333, 0.1667, 0.4411], ["N", 0.1667, 0.6667, 0.4288], ["N", 0.3333, 1.0, 0.4288], ["N", 0.1667, 0.1667, 0.4288], ["N", 0.3333, 0.5, 0.4288], ["N", 0.5, 0.8333, 0.4288], ["N", 0.5, 0.3333, 0.4288], ["N", 0.6667, 0.6667, 0.4288], ["N", 0.8333, 1.0, 0.4288], ["N", 0.6667, 0.1667, 0.4288], ["N", 0.8333, 0.5, 0.4288], ["N", 0.0, 0.8333, 0.4288], ["N", 1.0, 0.3333, 0.4288], ["Ga", 0.1667, 0.6667, 0.391], ["Ga", 0.3333, 1.0, 0.391], ["Ga", 0.1667, 0.1667, 0.391], ["Ga", 0.3333, 0.5, 0.391], ["Ga", 0.5, 0.8333, 0.391], ["Ga", 0.5, 0.3333, 0.391], ["Ga", 0.6667, 0.6667, 0.391], ["Ga", 0.8333, 1.0, 0.391], ["Ga", 0.6667, 0.1667, 0.391], ["Ga", 0.8333, 0.5, 0.391], ["Ga", 0.0, 0.8333, 0.391], ["Ga", 1.0, 0.3333, 0.391], ["N", 0.0, 0.5, 0.3787], ["N", 0.1667, 0.8333, 0.3787], ["N", 0.0, 0.0, 0.3787], ["N", 0.1667, 0.3333, 0.3787], ["N", 0.3333, 0.6667, 0.3787], ["N", 0.3333, 0.1667, 0.3787], ["N", 0.5, 0.5, 0.3787], ["N", 0.6667, 0.8333, 0.3787], ["N", 0.5, 0.0, 0.3787], ["N", 0.6667, 0.3333, 0.3787], ["N", 0.8333, 0.6667, 0.3787], ["N", 0.8333, 0.1667, 0.3787], ["Ga", 0.0, 0.5, 0.3409], ["Ga", 0.1667, 0.8333, 0.3409], ["Ga", 0.0, 0.0, 0.3409], ["Ga", 0.1667, 0.3333, 0.3409], ["Ga", 0.3333, 0.6667, 0.3409], ["Ga", 0.3333, 0.1667, 0.3409], ["Ga", 0.5, 0.5, 0.3409], ["Ga", 0.6667, 0.8333, 0.3409], ["Ga", 0.5, 0.0, 0.3409], ["Ga", 0.6667, 0.3333, 0.3409], ["Ga", 0.8333, 0.6667, 0.3409], ["Ga", 0.8333, 0.1667, 0.3409], ["N", 0.1667, 0.6667, 0.3286], ["N", 0.3333, 1.0, 0.3286], ["N", 0.1667, 0.1667, 0.3286], ["N", 0.3333, 0.5, 0.3286], ["N", 0.5, 0.8333, 0.3286], ["N", 0.5, 0.3333, 0.3286], ["N", 0.6667, 0.6667, 0.3286], ["N", 0.8333, 1.0, 0.3286], ["N", 0.6667, 0.1667, 0.3286], ["N", 0.8333, 0.5, 0.3286], ["N", 0.0, 0.8333, 0.3286], ["N", 1.0, 0.3333, 0.3286], ["H", 0.3333, 1.0, 0.3089], ["H", 0.1667, 0.1667, 0.3089], ["H", 0.3333, 0.5, 0.3089], ["H", 0.5, 0.8333, 0.3089], ["H", 0.6667, 0.6667, 0.3089], ["H", 0.6667, 0.1667, 0.3089], ["H", 0.8333, 0.5, 0.3089], ["H", 0.0, 0.8333, 0.3089], ["H", 1.0, 0.3333, 0.3089], ["Ga", 0.9989, 0.4957, 0.0024], ["Ga", 0.1724, 0.8273, 0.9965], ["Ga", 0.9949, 0.9935, 0.0016], ["Ga", 0.163, 0.3372, 1.0], ["Ga", 0.3347, 0.6617, 0.9984], ["Ga", 0.3292, 0.1717, 0.9971], ["Ga", 0.5085, 0.5061, 0.0014], ["Ga", 0.6684, 0.8381, 0.9997], ["Ga", 0.4991, 0.0105, 0.9981], ["Ga", 0.6624, 0.3309, 0.0007], ["Ga", 0.8328, 0.6647, 0.0005], ["Ga", 0.836, 0.1637, 0.0001], ["N", 0.1689, 0.6627, 0.0119], ["N", 0.3288, 0.0028, 0.0107], ["N", 0.1625, 0.1671, 0.0114], ["N", 0.3363, 0.4982, 0.0123], ["N", 0.4981, 0.8373, 0.0105], ["N", 0.4978, 0.3321, 0.0123], ["N", 0.6733, 0.6748, 0.0131], ["N", 0.8321, 0.999, 0.0138], ["N", 0.6699, 0.1687, 0.0118], ["N", 0.8307, 0.4983, 0.0131], ["N", 0.0041, 0.8283, 0.0114], ["N", 0.9977, 0.3306, 0.0139], ["Ga", 0.1679, 0.6672, 0.0496], ["Ga", 0.3321, 0.0004, 0.0488], ["Ga", 0.1669, 0.1673, 0.0494], ["Ga", 0.3334, 0.4999, 0.0499], ["Ga", 0.4995, 0.8342, 0.0489], ["Ga", 0.4989, 0.3323, 0.0499], ["Ga", 0.6682, 0.6687, 0.0504], ["Ga", 0.8329, 0.9998, 0.0506], ["Ga", 0.6671, 0.1665, 0.0497], ["Ga", 0.8327, 0.4998, 0.0505], ["Ga", 0.0013, 0.8322, 0.0495], ["Ga", 0.9997, 0.3324, 0.0507], ["N", 0.0, 0.5, 0.0625], ["N", 0.1667, 0.8333, 0.0625], ["N", 0.0, 0.0, 0.0625], ["N", 0.1667, 0.3333, 0.0625], ["N", 0.3333, 0.6667, 0.0625], ["N", 0.3333, 0.1667, 0.0625], ["N", 0.5, 0.5, 0.0625], ["N", 0.6667, 0.8333, 0.0625], ["N", 0.5, 0.0, 0.0625], ["N", 0.6667, 0.3333, 0.0625], ["N", 0.8333, 0.6667, 0.0625], ["N", 0.8333, 0.1667, 0.0625], ["Ga", 0.0, 0.5, 0.1002], ["Ga", 0.1667, 0.8333, 0.1002], ["Ga", 0.0, 0.0, 0.1002], ["Ga", 0.1667, 0.3333, 0.1002], ["Ga", 0.3333, 0.6667, 0.1002], ["Ga", 0.3333, 0.1667, 0.1002], ["Ga", 0.5, 0.5, 0.1002], ["Ga", 0.6667, 0.8333, 0.1002], ["Ga", 0.5, 0.0, 0.1002], ["Ga", 0.6667, 0.3333, 0.1002], ["Ga", 0.8333, 0.6667, 0.1002], ["Ga", 0.8333, 0.1667, 0.1002], ["N", 0.1667, 0.6667, 0.1126], ["N", 0.3333, 1.0, 0.1126], ["N", 0.1667, 0.1667, 0.1126], ["N", 0.3333, 0.5, 0.1126], ["N", 0.5, 0.8333, 0.1126], ["N", 0.5, 0.3333, 0.1126], ["N", 0.6667, 0.6667, 0.1126], ["N", 0.8333, 1.0, 0.1126], ["N", 0.6667, 0.1667, 0.1126], ["N", 0.8333, 0.5, 0.1126], ["N", 0.0, 0.8333, 0.1126], ["N", 1.0, 0.3333, 0.1126], ["Ga", 0.1667, 0.6667, 0.1503], ["Ga", 0.3333, 1.0, 0.1503], ["Ga", 0.1667, 0.1667, 0.1503], ["Ga", 0.3333, 0.5, 0.1503], ["Ga", 0.5, 0.8333, 0.1503], ["Ga", 0.5, 0.3333, 0.1503], ["Ga", 0.6667, 0.6667, 0.1503], ["Ga", 0.8333, 1.0, 0.1503], ["Ga", 0.6667, 0.1667, 0.1503], ["Ga", 0.8333, 0.5, 0.1503], ["Ga", 0.0, 0.8333, 0.1503], ["Ga", 1.0, 0.3333, 0.1503], ["N", 0.0, 0.5, 0.1627], ["N", 0.1667, 0.8333, 0.1627], ["N", 0.0, 0.0, 0.1627], ["N", 0.1667, 0.3333, 0.1627], ["N", 0.3333, 0.6667, 0.1627], ["N", 0.3333, 0.1667, 0.1627], ["N", 0.5, 0.5, 0.1627], ["N", 0.6667, 0.8333, 0.1627], ["N", 0.5, 0.0, 0.1627], ["N", 0.6667, 0.3333, 0.1627], ["N", 0.8333, 0.6667, 0.1627], ["N", 0.8333, 0.1667, 0.1627], ["Ga", 0.0, 0.5, 0.2005], ["Ga", 0.1667, 0.8333, 0.2005], ["Ga", 0.0, 0.0, 0.2005], ["Ga", 0.1667, 0.3333, 0.2005], ["Ga", 0.3333, 0.6667, 0.2005], ["Ga", 0.3333, 0.1667, 0.2005], ["Ga", 0.5, 0.5, 0.2005], ["Ga", 0.6667, 0.8333, 0.2005], ["Ga", 0.5, 0.0, 0.2005], ["Ga", 0.6667, 0.3333, 0.2005], ["Ga", 0.8333, 0.6667, 0.2005], ["Ga", 0.8333, 0.1667, 0.2005], ["N", 0.1667, 0.6667, 0.2128], ["N", 0.3333, 1.0, 0.2128], ["N", 0.1667, 0.1667, 0.2128], ["N", 0.3333, 0.5, 0.2128], ["N", 0.5, 0.8333, 0.2128], ["N", 0.5, 0.3333, 0.2128], ["N", 0.6667, 0.6667, 0.2128], ["N", 0.8333, 1.0, 0.2128], ["N", 0.6667, 0.1667, 0.2128], ["N", 0.8333, 0.5, 0.2128], ["N", 0.0, 0.8333, 0.2128], ["N", 1.0, 0.3333, 0.2128], ["H", 0.3333, 1.0, 0.2325], ["H", 0.1667, 0.1667, 0.2325], ["H", 0.3333, 0.5, 0.2325], ["H", 0.5, 0.8333, 0.2325], ["H", 0.6667, 0.6667, 0.2325], ["H", 0.6667, 0.1667, 0.2325], ["H", 0.8333, 0.5, 0.2325], ["H", 0.0, 0.8333, 0.2325], ["H", 1.0, 0.3333, 0.2325], ["O", 0.6851, 0.1303, 0.8737], ["O", 0.6615, 0.1616, 0.6351], ["O", 0.6734, 0.3669, 0.9641], ["O", 0.2925, 0.4994, 0.9078], ["Ca", 0.4736, 0.4921, 0.7131], ["Be", 0.2593, 0.3657, 0.8938], ["Be", 0.5965, 0.2064, 0.8774], ["Ca", 0.7121, 0.738, 0.6063], ["O", 0.9323, 0.2833, 0.854], ["O", 0.888, 0.9579, 0.7481], ["O", 0.3631, 0.6374, 0.5769], ["Ca", 0.8703, 0.0058, 0.7896], ["Ca", 0.5989, 0.2925, 0.6815], ["O", 0.3909, 0.4437, 0.6738], ["O", 0.6873, 0.1437, 0.6867], ["Ca", 0.4618, 0.6797, 0.6623], ["Ca", 0.9042, 0.3053, 0.693], ["Be", 0.9747, 0.9662, 0.8469], ["O", 0.97, 0.7882, 0.7287], ["O", 0.1405, 0.3578, 0.9647], ["Ca", 0.154, 0.5534, 0.9384], ["O", 0.2676, 0.3313, 0.6301], ["O", 0.295, 0.4369, 0.7417], ["Ca", 0.2136, 0.6425, 0.6028], ["O", 0.8419, 0.8719, 0.8308], ["Ca", 0.1636, 0.3807, 0.6638], ["O", 0.8255, 0.672, 0.5768], ["O", 0.9629, 0.9664, 0.9667], ["O", 0.2308, 0.6193, 0.6546], ["Ca", 0.1068, 0.1618, 0.9463], ["Be", 0.8979, 0.9204, 0.9008], ["O", 0.6827, 0.9964, 0.8049], ["O", 0.3653, 0.861, 0.6132], ["O", 0.3395, 0.8382, 0.7231], ["O", 0.602, 0.8239, 0.8522], ["O", 0.0908, 0.2204, 0.7875], ["Ca", 0.2972, 0.1644, 0.658], ["O", 0.5235, 0.7127, 0.7074], ["O", 0.5126, 0.3418, 0.6424], ["Ca", 0.4572, 0.6263, 0.8783], ["Ca", 0.9246, 0.6078, 0.7052], ["O", 0.0979, 0.7454, 0.6768], ["Be", 0.6507, 0.4978, 0.953], ["O", 0.8029, 0.4153, 0.6616], ["O", 0.8189, 0.1282, 0.5766], ["O", 0.1702, 0.9922, 0.6291], ["Ca", 0.2354, 0.1244, 0.8757], ["Ca", 0.6971, 0.55, 0.6555], ["O", 0.8279, 0.6207, 0.9635], ["O", 0.3194, 0.366, 0.8658], ["O", 0.4485, 0.1306, 0.888], ["O", 0.5546, 0.541, 0.9672], ["Ca", 0.362, 0.4496, 0.9456], ["O", 0.1427, 0.0493, 0.6885], ["Ca", 0.2818, 0.6213, 0.7238], ["Ca", 0.1569, 0.151, 0.6015], ["Be", 0.1305, 0.6242, 0.6753], ["O", 0.3238, 0.7671, 0.8509], ["O", 0.6682, 0.344, 0.5786], ["O", 0.4351, 0.0757, 0.6707], ["O", 0.3839, 0.3275, 0.8073], ["Ca", 0.8273, 0.5116, 0.6009], ["Ca", 0.4932, 0.8211, 0.817], ["O", 0.6863, 0.8724, 0.9643], ["Ca", 0.3757, 0.4533, 0.5931], ["O", 0.0027, 0.5005, 0.5813], ["Ca", 0.0043, 0.866, 0.6587], ["Be", 0.832, 0.479, 0.9635], ["Be", 0.0032, 0.9166, 0.7459], ["O", 0.6841, 0.8591, 0.5758], ["Be", 0.9592, 0.312, 0.954], ["O", 0.5447, 0.9106, 0.6598], ["O", 0.324, 0.2117, 0.962], ["O", 0.0812, 0.5217, 0.6988], ["Be", 0.7063, 0.7669, 0.847], ["Ca", 0.4845, 0.855, 0.948], ["O", 0.4797, 0.024, 0.5758], ["Ca", 0.2194, 0.1158, 0.7961], ["Ca", 0.7696, 0.7944, 0.7165], ["O", 0.6922, 0.5365, 0.7006], ["O", 0.5249, 0.581, 0.6296], ["O", 0.3473, 0.6443, 0.9633], ["Ca", 0.1058, 0.1998, 0.7413], ["O", 0.1683, 0.7933, 0.9614], ["O", 0.1199, 0.0719, 0.836], ["O", 0.3497, 0.222, 0.5782], ["Ca", 0.303, 0.8692, 0.6522], ["Be", 0.7966, 0.2908, 0.6469], ["O", 0.9354, 0.284, 0.6464], ["O", 0.9534, 0.4522, 0.9672], ["Ca", 0.4933, 0.2033, 0.9389], ["Be", 0.0123, 0.0631, 0.6913], ["Ca", 0.2032, 0.9264, 0.7162], ["O", 0.8205, 0.9762, 0.6167], ["O", 0.1527, 0.329, 0.5787], ["Be", 0.3422, 0.9106, 0.5877], ["Ca", 0.6756, 0.735, 0.9314], ["Be", 0.2506, 0.6379, 0.837], ["Be", 0.4252, 0.4255, 0.6436], ["O", 0.1763, 0.2212, 0.9062], ["O", 0.5011, 0.0458, 0.9634], ["Ca", 0.7951, 0.0405, 0.6555], ["O", 0.2607, 0.5474, 0.8181], ["Ca", 0.4904, 0.9196, 0.8804], ["O", 0.0282, 0.2059, 0.6981], ["O", 0.618, 0.4914, 0.9232], ["Ca", 0.5416, 0.9301, 0.7058], ["O", 0.9779, 0.9936, 0.5763], ["O", 0.9456, 0.9991, 0.8747], ["O", 0.9746, 0.3467, 0.9251], ["Ca", 0.5132, 0.3978, 0.8424], ["Be", 0.8351, 0.9939, 0.5855], ["Ca", 0.6035, 0.971, 0.6046], ["O", 0.5273, 0.795, 0.9092], ["Be", 0.7971, 0.2817, 0.8619], ["Ca", 0.2936, 0.4303, 0.7848], ["O", 0.8686, 0.9952, 0.9236], ["Ca", 0.756, 0.5593, 0.8887], ["Ca", 0.7781, 0.0426, 0.8443], ["O", 0.1558, 0.0274, 0.7531], ["Ca", 0.9994, 0.8123, 0.9449], ["Ca", 0.5076, 0.2063, 0.6056], ["Ca", 0.1393, 0.305, 0.835], ["O", 0.8698, 0.932, 0.6822], ["Ca", 0.9363, 0.1897, 0.8975], ["Be", 0.5732, 0.0686, 0.6616], ["O", 0.6478, 0.6159, 0.8575], ["O", 0.8695, 0.1554, 0.9649], ["Ca", 0.9641, 0.2954, 0.6005], ["O", 0.8665, 0.6975, 0.6293], ["O", 0.1945, 0.8282, 0.5761], ["O", 0.8784, 0.7747, 0.9069], ["Be", 0.836, 0.9987, 0.9547], ["O", 0.7012, 0.3535, 0.8649], ["Ca", 0.0239, 0.8386, 0.5972]]}, "definitions": "The barrier for holes is the channel's valence edge less the insulator's, and that for electrons is the insulator's conduction edge less the channel's. By our own rule, the glass's valence edge passes over one filled level for every 20 anions, which in oxides usually puts it 0.2 to 0.7 eV under the highest, and with nitrogen can put it further. Its conduction edge passes over up to as many empty levels that are spread over fewer than ten atoms.", "run_times": ["r²SCAN and HSE06 on the channel's crystal (4 atoms): 11 s on 16 vCPUs (Intel Xeon).", "melt, quench and vibrations of the glass with PET-MAD, 6 runs (120 atoms): 2,843 to 2,996 s each on 4 vCPUs (AMD EPYC).", "r²SCAN relaxation of the glass in the DFT code, 6 runs (120 atoms): 212 to 1,113 s each on 16 vCPUs (AMD EPYC, Intel Xeon).", "levels of the glass in the DFT code, once with HSE06 and twice with dielectric-dependent PBE0, 6 runs (120 atoms): 263 to 553 s each on 16 vCPUs (AMD EPYC, Intel Xeon).", "melt and quench of the insulator on the channel with PET-MAD, 10 runs (303 atoms): 1,235 to 3,299 s each on 16 vCPUs (AMD EPYC).", "r²SCAN relaxation of the stack in the DFT code, 10 runs (393 atoms): 587 to 1,064 s each on 16 vCPUs (AMD EPYC, Intel Xeon)."]}